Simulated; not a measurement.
{"formula": "Ti5CoSb2", "space_group": "I4/mcm", "property": "electric field gradients and quadrupole couplings", "method": {"name": "r²SCAN", "program": "dft", "known_error": "In our tests on 74 crystals, none a known magnet or with a U, 83 quadrupole couplings lay typically 10% from the measured ones, but small ones can be far off, and in four salts with nearly degenerate d orbitals Fe's Mössbauer splittings were mostly 1.6 to 3 times too large."}, "notes": ["The gradients are for atoms at rest. Vzz is the tensor's principal value of largest size. A coupling is the size of eQVzz/h, for the isotope's tabulated quadrupole moment Q (Stone, IAEA, INDC(NDS)-0833, 2021). A site's number counts its element's sites in the structure's order.", "Spin–orbit coupling is left out, which can move the gradients at and beside Sb. In our tests it moved some heavy elements' by next to nothing, and Bi's in Bi₂Se₃ by over half.", "The gradients are those of the magnetic state, whose order, uneven filling of the orbitals or slight distortion can give a site a gradient or an asymmetry that the structure's symmetry forbids. Where it makes a site's atoms differ, the largest is given. An NQR line leaves out the hyperfine field of that order, which would split it.", "The remaining notes are on the crystal's structure and ground state.", "r²SCAN puts the magnetic metals Cr, Fe and Co too low in energy beside many of their compounds, so one that has been made can seem unstable, most of all where that element is among its competing phases.", "r²SCAN can give a metal moments that are too large, or that the real one lacks, and can choose the wrong order."], "caution": "Some of these results are doubtful; see the notes after them.", "structure": {"cell": {"a": 10.383, "c": 5.136}, "sites": [["Ti", "4b", 0, 0.5, 0.25], ["Ti", "16k", 0.0698, 0.2019, 0], ["Co", "4a", 0, 0, 0.25], ["Sb", "8h", 0.164, 0.664, 0]], "relaxed_in": "r²SCAN", "starting_structure": "a calculated one from the Materials Project"}, "values": {"sites": {"Ti1": {"Vzz_1e21_V_per_m2": -1.35, "asymmetry": 0.0, "isotope": "49Ti", "quadrupole_coupling_size_MHz": 8.07, "highest_NQR_line_MHz": 1.73}, "Ti2": {"Vzz_1e21_V_per_m2": -1.84, "asymmetry": 0.96, "isotope": "49Ti", "quadrupole_coupling_size_MHz": 11.0, "highest_NQR_line_MHz": 2.12}, "Co": {"Vzz_1e21_V_per_m2": -0.14, "asymmetry": 0.0, "isotope": "59Co", "quadrupole_coupling_size_MHz": 1.45, "highest_NQR_line_MHz": 0.312}, "Sb": {"Vzz_1e21_V_per_m2": 14.0, "asymmetry": 0.81, "Vzz_axis": "along c", "isotope": "121Sb", "quadrupole_coupling_size_MHz": 184, "highest_NQR_line_MHz": 50.1}}}, "ground_state": {"method": "r²SCAN", "program": "dft", "energy_above_hull_meV_per_atom": 40, "magnetic_order": "ferromagnetic"}, "notes_on_the_results": {"notes": ["By Löwdin's projections, Sb's p orbital along the axis of Vzz holds 1.28 electrons, and the two across it 1.32 each on average. These counts move charge from anions to cations, so they compare only between sites with like neighbours, and to about 0.03 electron. In our tests an imbalance of under 0.2 electron followed the gradient poorly.", "At Ti1, Ti2 and Co, a coarser mesh of k-points may change the gradient by up to a quarter, or by 0.04 × 10²¹ V/m² where it is small.", "Where the asymmetry is near 1, Vzz's sign and axis say little."]}, "run_times": {"this_property": ["r²SCAN single point with electric field gradients, 2 runs (16 atoms, spin-polarised): 55 s (320 k-points) and 87 s (648 k-points) on 16 vCPUs (Intel Xeon).", "r²SCAN single point (16 atoms, 320 k-points, spin-polarised): 72 s on 16 vCPUs (AMD EPYC).", "Together these used 57 vCPU-minutes."]}}